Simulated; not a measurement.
{"formula": "Sn3As4", "space_group": "C2/m", "property": "Bader charges", "method": {"name": "r²SCAN+rVV10, with Bader's analysis of the density", "program": "our DFT code", "known_error": "In our tests on over 100 crystals, our DFT code's and VASP's mean charges of an element differed by 0.01 e in the median, and by about 0.3 e at most, in perchlorates, where our DFT code's match a calculation with all the electrons."}, "notes": ["Sites are numbered by element in the order of the structure's list, and are given only where an element's atoms differ by 0.05 e or more.", "A Bader charge is not an oxidation state: in a salt it's usually smaller, and in an alloy it also counts how the atoms share the space.", "Our own script averages the atoms' charges, and gives any maximum of the density on a bond between two like atoms of a non-metal or metalloid to those atoms.", "Electrons between the atoms, as in an electride, count as an atom's unless the density has a maximum there.", "The values leave out spin–orbit coupling."], "caution": "The crystal's structure or ground state is in some doubt; see the notes after the results.", "structure": {"cell": {"a": 14.667, "b": 3.991, "c": 6.812, "beta": 116.31}, "sites": [["Sn", "2a", 0, 0, 0], ["Sn", "4i", 0.3102, 0, 0.2674], ["As", "4i", 0.0722, 0, 0.465], ["As", "4i", 0.3529, 0, 0.9247]], "relaxed_in": "r²SCAN+rVV10", "starting_structure": "a calculated one from the Open Quantum Materials Database"}, "values": {"mean_charges_e": {"Sn": 0.74, "As": -0.55}, "charges_of_unlike_sites_e": {"Sn1": 0.79, "Sn2": 0.71, "As1": -0.44, "As2": -0.67}, "mean_basin_volumes_Å3": {"Sn": 23.4, "As": 27.2}}, "ground_state": {"method": "r²SCAN+rVV10", "program": "our DFT code", "energy_above_hull_meV_per_atom": 70, "magnetic_order": "none"}, "notes_on_the_results": {"notes": ["The remaining notes are on the crystal's structure and ground state.", "Another structure of this formula, one from the Materials Project in space group P-43m, lies 56 meV per atom below the crystal."]}, "run_times": {"this_property": ["Our DFT code, r²SCAN+rVV10 single point with Bader charges (7 atoms, 512 k-points): 16 s on 16 vCPUs (Intel Xeon)."]}}